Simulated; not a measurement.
{"series": "Fluorite oxides with 2 Mg on cation sites and 4 Nb on cation sites, in a cell of 32 formula units, stress-free", "what_changes": "the host", "about": "These values are gathered from the members' own records, and the series may have further members that aren't given here. A pair of members is compared in the methods that have both. The methods disagree on it if two put it in opposite orders, each by more than any stated margin, and it's otherwise too close to tell if one is within that margin. Signs are counted likewise. A percentage is null where the mean size is within the margin. Agreement between methods doesn't show that they're right.", "quantities": [{"quantity": "the monoclinic (P2₁/c) phase's energy over the polar phase's, in meV per formula unit", "methods_and_checks": ["DFT, from structures that the learned potential PET-MAD proposed. Each semilocal functional has its own relaxations, and any other method is a single point on those of r²SCAN+rVV10. The nearest checks against measurements follow, for r²SCAN+rVV10. The tetragonal phase's energy over the monoclinic's at 0 K, against the heats of that change in hot HfO2 and ZrO2: 28% too high on 2 values (mark 30%); the change is 98% off. This missed our marks. Whether the dopants with which one lab found a high remanent polarisation (Y, La, Sr, Ba, Nd, Sm and Er) favour polar over monoclinic HfO2, at 6.25%, more than those with a low one (Al, Ga, In, Mg, Co and Ni): 42 of 42 pairs go the right way. This met our marks. The order within either group wasn't tested. Which way HfO2's phases move with more Y, Sr, Ba, Mg or Ce, against experiment: 5 of 6 go the right way. This met our marks. The wrong one is Mg's."], "members": [{"member": "Hf0.5Zr0.5O2", "r²SCAN+rVV10": -52.3, "r²SCAN": -67.4, "PBEsol": -68.2, "LDA": -57.0, "HSE06": -77.9}, {"member": "HfO2", "r²SCAN+rVV10": -57.7, "r²SCAN": -73.2, "PBEsol": -72.5, "LDA": -62.2, "HSE06": -81.8}, {"member": "ZrO2", "r²SCAN+rVV10": -45.9, "r²SCAN": -60.2, "PBEsol": -62.7, "LDA": -50.8, "HSE06": -72.2}], "agreement": {"margin": 2.0, "all methods": {"on_each_member's_sign": {"agree": 3, "disagree": 0}, "on_each_pair's_order": {"agree": 3, "disagree": 0}}, "r²SCAN against r²SCAN+rVV10": {"on_each_member's_sign": {"agree": 3, "disagree": 0}, "on_each_pair's_order": {"agree": 3, "disagree": 0}, "mean_difference": -15.0, "mean_absolute_difference_as_percent_of_the_mean_size": 28.8, "mean_absolute_difference_in_changes_between_members_as_percent_of_their_mean_size": 10.2}, "PBEsol against r²SCAN+rVV10": {"on_each_member's_sign": {"agree": 3, "disagree": 0}, "on_each_pair's_order": {"agree": 3, "disagree": 0}, "mean_difference": -15.8, "mean_absolute_difference_as_percent_of_the_mean_size": 30.5, "mean_absolute_difference_in_changes_between_members_as_percent_of_their_mean_size": 16.9}, "LDA against r²SCAN+rVV10": {"on_each_member's_sign": {"agree": 3, "disagree": 0}, "on_each_pair's_order": {"agree": 3, "disagree": 0}, "mean_difference": -4.7, "mean_absolute_difference_as_percent_of_the_mean_size": 9.0, "mean_absolute_difference_in_changes_between_members_as_percent_of_their_mean_size": 3.4}, "HSE06 against r²SCAN+rVV10": {"on_each_member's_sign": {"agree": 3, "disagree": 0}, "on_each_pair's_order": {"agree": 3, "disagree": 0}, "mean_difference": -25.3, "mean_absolute_difference_as_percent_of_the_mean_size": 48.7, "mean_absolute_difference_in_changes_between_members_as_percent_of_their_mean_size": 18.6}}}, {"quantity": "the tetragonal (P4₂/nmc) phase's energy over the polar phase's, in meV per formula unit", "methods_and_checks": ["DFT, from structures that the learned potential PET-MAD proposed. Each semilocal functional has its own relaxations, and any other method is a single point on those of r²SCAN+rVV10. The nearest checks against measurements follow, for r²SCAN+rVV10. The tetragonal phase's energy over the monoclinic's at 0 K, against the heats of that change in hot HfO2 and ZrO2: 28% too high on 2 values (mark 30%); the change is 98% off. This missed our marks. Whether the dopants with which one lab found a high remanent polarisation (Y, La, Sr, Ba, Nd, Sm and Er) favour polar over monoclinic HfO2, at 6.25%, more than those with a low one (Al, Ga, In, Mg, Co and Ni): 42 of 42 pairs go the right way. This met our marks. The order within either group wasn't tested. Which way HfO2's phases move with more Y, Sr, Ba, Mg or Ce, against experiment: 5 of 6 go the right way. This met our marks. The wrong one is Mg's."], "members": [{"member": "Hf0.5Zr0.5O2", "note": "Its own record lists a doubt. The cell that is listed as tetragonal is so only on average. It has distorted with the cell's own period, and only 62% of the Hf and Zr that could have eight bonds keep them. An undistorted tetragonal phase would lie higher.", "r²SCAN+rVV10": 36.2, "r²SCAN": 34.7, "PBEsol": 34.5, "LDA": 30.5, "HSE06": 31.8}, {"member": "HfO2", "note": "Its own record lists a doubt. The cell that is listed as tetragonal is so only on average. It has distorted with the cell's own period, and only 65% of the Hf and Zr that could have eight bonds keep them. An undistorted tetragonal phase would lie higher.", "r²SCAN+rVV10": 53.5, "r²SCAN": 51.6, "PBEsol": 49.4, "LDA": 46.9, "HSE06": 46.2}, {"member": "ZrO2", "r²SCAN+rVV10": 21.2, "r²SCAN": 22.0, "PBEsol": 22.1, "LDA": 11.1, "HSE06": 22.5}], "agreement": {"margin": 2.0, "all methods": {"on_each_member's_sign": {"agree": 3, "disagree": 0}, "on_each_pair's_order": {"agree": 3, "disagree": 0}}, "r²SCAN against r²SCAN+rVV10": {"on_each_member's_sign": {"agree": 3, "disagree": 0}, "on_each_pair's_order": {"agree": 3, "disagree": 0}, "mean_difference": -0.867, "mean_absolute_difference_as_percent_of_the_mean_size": 3.8, "mean_absolute_difference_in_changes_between_members_as_percent_of_their_mean_size": 8.4}, "PBEsol against r²SCAN+rVV10": {"on_each_member's_sign": {"agree": 3, "disagree": 0}, "on_each_pair's_order": {"agree": 3, "disagree": 0}, "mean_difference": -1.63, "mean_absolute_difference_as_percent_of_the_mean_size": 6.0, "mean_absolute_difference_in_changes_between_members_as_percent_of_their_mean_size": 15.5}, "LDA against r²SCAN+rVV10": {"on_each_member's_sign": {"agree": 3, "disagree": 0}, "on_each_pair's_order": {"agree": 3, "disagree": 0}, "mean_difference": -7.47, "mean_absolute_difference_as_percent_of_the_mean_size": 20.2, "mean_absolute_difference_in_changes_between_members_as_percent_of_their_mean_size": 13.6}, "HSE06 against r²SCAN+rVV10": {"on_each_member's_sign": {"agree": 3, "disagree": 0}, "on_each_pair's_order": {"agree": 3, "disagree": 0}, "mean_difference": -3.47, "mean_absolute_difference_as_percent_of_the_mean_size": 11.7, "mean_absolute_difference_in_changes_between_members_as_percent_of_their_mean_size": 26.6}}}, {"quantity": "the polar phase's gap, in eV", "methods_and_checks": ["DFT, from structures that the learned potential PET-MAD proposed. Each semilocal functional has its own relaxations, and any other method is a single point on those of r²SCAN+rVV10. The gap counts a defect's level. The nearest checks against measurements follow. The HSE06 gap, against a film of Hf0.5Zr0.5O2: 6% too high on 1 value (mark 10%). This met our marks."], "members": [{"member": "Hf0.5Zr0.5O2", "r²SCAN+rVV10": 3.33, "r²SCAN": 3.36, "PBEsol": 2.95, "LDA": 2.92, "HSE06": 4.39}, {"member": "HfO2", "r²SCAN+rVV10": 3.23, "r²SCAN": 3.27, "PBEsol": 2.87, "LDA": 2.85, "HSE06": 4.3}, {"member": "ZrO2", "r²SCAN+rVV10": 3.36, "r²SCAN": 3.39, "PBEsol": 2.97, "LDA": 2.95, "HSE06": 4.42}], "agreement": {"margin": 0.03, "all methods": {"on_each_member's_sign": {"agree": 3, "disagree": 0}, "on_each_pair's_order": {"agree": 2, "disagree": 0, "too_close_to_tell": 1}}, "r²SCAN against r²SCAN+rVV10": {"on_each_member's_sign": {"agree": 3, "disagree": 0}, "on_each_pair's_order": {"agree": 2, "disagree": 0, "too_close_to_tell": 1}, "mean_difference": 0.0333, "mean_absolute_difference_as_percent_of_the_mean_size": 1.0, "mean_absolute_difference_in_changes_between_members_as_percent_of_their_mean_size": 7.7}, "PBEsol against r²SCAN+rVV10": {"on_each_member's_sign": {"agree": 3, "disagree": 0}, "on_each_pair's_order": {"agree": 2, "disagree": 0, "too_close_to_tell": 1}, "mean_difference": -0.377, "mean_absolute_difference_as_percent_of_the_mean_size": 11.4, "mean_absolute_difference_in_changes_between_members_as_percent_of_their_mean_size": 23.1}, "LDA against r²SCAN+rVV10": {"on_each_member's_sign": {"agree": 3, "disagree": 0}, "on_each_pair's_order": {"agree": 2, "disagree": 0, "too_close_to_tell": 1}, "mean_difference": -0.4, "mean_absolute_difference_as_percent_of_the_mean_size": 12.1, "mean_absolute_difference_in_changes_between_members_as_percent_of_their_mean_size": 23.1}, "HSE06 against r²SCAN+rVV10": {"on_each_member's_sign": {"agree": 3, "disagree": 0}, "on_each_pair's_order": {"agree": 2, "disagree": 0, "too_close_to_tell": 1}, "mean_difference": 1.06, "mean_absolute_difference_as_percent_of_the_mean_size": 32.2, "mean_absolute_difference_in_changes_between_members_as_percent_of_their_mean_size": 7.7}}}, {"quantity": "the barrier to uniform reversal by the tetragonal structure, in meV per formula unit", "methods_and_checks": ["DFT, from structures that the learned potential PET-MAD proposed. Each semilocal functional has its own relaxations, and any other method is a single point on those of r²SCAN+rVV10. A barrier is its top over the starting state, so it leaves out the larger climb from any lower structure on the way. Barriers have no measured values. The nearest checks against measurements follow, for r²SCAN+rVV10. The steepest slope of a uniform reversal's energy against its polarisation, on the route where it's least, against the coercive fields along c of (111) HfO2 films with Ce, Y or Zr: 7.7 times as large on 5 values (mark 50%). This missed our marks. Films switch by nuclei and moving walls."], "members": [{"member": "Hf0.5Zr0.5O2", "r²SCAN+rVV10": 49.7, "r²SCAN": 44.9, "PBEsol": 48.8, "LDA": 50.8, "HSE06": 42.2}, {"member": "HfO2", "r²SCAN+rVV10": 62.6, "r²SCAN": 57.3, "PBEsol": 60.0, "LDA": 63.5, "HSE06": 53.0}, {"member": "ZrO2", "r²SCAN+rVV10": 31.3, "r²SCAN": 27.9, "PBEsol": 33.0, "LDA": 33.1, "HSE06": 27.0}], "agreement": {"margin": 2.0, "all methods": {"on_each_member's_sign": {"agree": 3, "disagree": 0}, "on_each_pair's_order": {"agree": 3, "disagree": 0}}, "r²SCAN against r²SCAN+rVV10": {"on_each_member's_sign": {"agree": 3, "disagree": 0}, "on_each_pair's_order": {"agree": 3, "disagree": 0}, "mean_difference": -4.5, "mean_absolute_difference_as_percent_of_the_mean_size": 9.4, "mean_absolute_difference_in_changes_between_members_as_percent_of_their_mean_size": 6.1}, "PBEsol against r²SCAN+rVV10": {"on_each_member's_sign": {"agree": 3, "disagree": 0}, "on_each_pair's_order": {"agree": 3, "disagree": 0}, "mean_difference": -0.6, "mean_absolute_difference_as_percent_of_the_mean_size": 3.6, "mean_absolute_difference_in_changes_between_members_as_percent_of_their_mean_size": 13.7}, "LDA against r²SCAN+rVV10": {"on_each_member's_sign": {"agree": 3, "disagree": 0}, "on_each_pair's_order": {"agree": 3, "disagree": 0}, "mean_difference": 1.27, "mean_absolute_difference_as_percent_of_the_mean_size": 2.6, "mean_absolute_difference_in_changes_between_members_as_percent_of_their_mean_size": 2.9}, "HSE06 against r²SCAN+rVV10": {"on_each_member's_sign": {"agree": 3, "disagree": 0}, "on_each_pair's_order": {"agree": 3, "disagree": 0}, "mean_difference": -7.13, "mean_absolute_difference_as_percent_of_the_mean_size": 14.9, "mean_absolute_difference_in_changes_between_members_as_percent_of_their_mean_size": 16.9}}}, {"quantity": "the barrier to uniform reversal across the cation planes, in meV per formula unit", "methods_and_checks": ["DFT, from structures that the learned potential PET-MAD proposed. Each semilocal functional has its own relaxations, and any other method is a single point on those of r²SCAN+rVV10. A barrier is its top over the starting state, so it leaves out the larger climb from any lower structure on the way. Barriers have no measured values. The nearest checks against measurements follow, for r²SCAN+rVV10. The steepest slope of a uniform reversal's energy against its polarisation, on the route where it's least, against the coercive fields along c of (111) HfO2 films with Ce, Y or Zr: 7.7 times as large on 5 values (mark 50%). This missed our marks. Films switch by nuclei and moving walls."], "members": [{"member": "Hf0.5Zr0.5O2", "r²SCAN+rVV10": 143.8, "r²SCAN": 155.8, "PBEsol": 146.2, "LDA": 143.7, "HSE06": 172.1}, {"member": "HfO2", "r²SCAN+rVV10": 158.7, "r²SCAN": 171.2, "PBEsol": 160.1, "LDA": 157.4, "HSE06": 186.2}, {"member": "ZrO2", "r²SCAN+rVV10": 128.7, "r²SCAN": 140.8, "PBEsol": 132.8, "LDA": 129.6, "HSE06": 159.2}], "agreement": {"margin": 2.0, "all methods": {"on_each_member's_sign": {"agree": 3, "disagree": 0}, "on_each_pair's_order": {"agree": 3, "disagree": 0}}, "r²SCAN against r²SCAN+rVV10": {"on_each_member's_sign": {"agree": 3, "disagree": 0}, "on_each_pair's_order": {"agree": 3, "disagree": 0}, "mean_difference": 12.2, "mean_absolute_difference_as_percent_of_the_mean_size": 8.5, "mean_absolute_difference_in_changes_between_members_as_percent_of_their_mean_size": 1.7}, "PBEsol against r²SCAN+rVV10": {"on_each_member's_sign": {"agree": 3, "disagree": 0}, "on_each_pair's_order": {"agree": 3, "disagree": 0}, "mean_difference": 2.63, "mean_absolute_difference_as_percent_of_the_mean_size": 1.8, "mean_absolute_difference_in_changes_between_members_as_percent_of_their_mean_size": 9.0}, "LDA against r²SCAN+rVV10": {"on_each_member's_sign": {"agree": 3, "disagree": 0}, "on_each_pair's_order": {"agree": 3, "disagree": 0}, "mean_difference": -0.167, "mean_absolute_difference_as_percent_of_the_mean_size": 0.5, "mean_absolute_difference_in_changes_between_members_as_percent_of_their_mean_size": 7.3}, "HSE06 against r²SCAN+rVV10": {"on_each_member's_sign": {"agree": 3, "disagree": 0}, "on_each_pair's_order": {"agree": 3, "disagree": 0}, "mean_difference": 28.8, "mean_absolute_difference_as_percent_of_the_mean_size": 20.0, "mean_absolute_difference_in_changes_between_members_as_percent_of_their_mean_size": 10.0}}}, {"quantity": "the barrier on the lowest free path found, in meV per formula unit", "methods_and_checks": ["DFT, from structures that the learned potential PET-MAD proposed. Each semilocal functional has its own relaxations, and any other method is a single point on those of r²SCAN+rVV10. A barrier is its top over the starting state, so it leaves out the larger climb from any lower structure on the way. On a free path the rows of atoms needn't reverse in step, so its barrier depends on the cell's size. The main method is r²SCAN+rVV10. The other methods have only the saddle that is highest in the main one. Barriers have no measured values. The nearest checks against measurements follow, for r²SCAN+rVV10. The steepest slope of a uniform reversal's energy against its polarisation, on the route where it's least, against the coercive fields along c of (111) HfO2 films with Ce, Y or Zr: 7.7 times as large on 5 values (mark 50%). This missed our marks. Films switch by nuclei and moving walls."], "members": [{"member": "Hf0.5Zr0.5O2", "r²SCAN+rVV10": 39.5, "r²SCAN": 33.6, "PBEsol": 37.6, "LDA": 41.8, "HSE06": 28.5}, {"member": "HfO2", "r²SCAN+rVV10": 56.3, "PBEsol": 53.3, "LDA": 51.4}, {"member": "ZrO2", "r²SCAN+rVV10": 26.9, "r²SCAN": 26.1, "PBEsol": 28.0, "LDA": 22.1, "HSE06": 27.1}]}, {"quantity": "the polarisation that reverses by the tetragonal structure, in μC/cm²", "methods_and_checks": ["DFT, from structures that the learned potential PET-MAD proposed. Each semilocal functional has its own relaxations, and any other method is a single point on those of r²SCAN+rVV10. The nearest checks against measurements follow, for r²SCAN+rVV10. The polarisation by the tetragonal route, against spontaneous ones inferred from Y-doped HfO2 films: 12% off on 3 values (mark 20%). This met our marks. That polarisation, against √3 times the remanent one of (111) HfO2 films with Ce, Y or Zr: 2.1 times as large on 5 values (mark 20%); the changes are 46% off; 2 of 2 go the right way. This missed our marks. A remanent value counts only the part of a film that is polar and switches."], "members": [{"member": "Hf0.5Zr0.5O2", "r²SCAN+rVV10": 52.9, "r²SCAN": 50.0, "PBEsol": 53.5, "LDA": 56.3}, {"member": "HfO2", "r²SCAN+rVV10": 53.3, "r²SCAN": 50.6, "PBEsol": 53.7, "LDA": 56.5}, {"member": "ZrO2", "r²SCAN+rVV10": 52.3, "r²SCAN": 49.0, "PBEsol": 53.3, "LDA": 55.9}], "agreement": {"margin": 0.3, "all methods": {"on_each_member's_sign": {"agree": 3, "disagree": 0}, "on_each_pair's_order": {"agree": 1, "disagree": 0, "too_close_to_tell": 2}}, "r²SCAN against r²SCAN+rVV10": {"on_each_member's_sign": {"agree": 3, "disagree": 0}, "on_each_pair's_order": {"agree": 3, "disagree": 0}, "mean_difference": -2.97, "mean_absolute_difference_as_percent_of_the_mean_size": 5.6, "mean_absolute_difference_in_changes_between_members_as_percent_of_their_mean_size": 60.0}, "PBEsol against r²SCAN+rVV10": {"on_each_member's_sign": {"agree": 3, "disagree": 0}, "on_each_pair's_order": {"agree": 1, "disagree": 0, "too_close_to_tell": 2}, "mean_difference": 0.667, "mean_absolute_difference_as_percent_of_the_mean_size": 1.3, "mean_absolute_difference_in_changes_between_members_as_percent_of_their_mean_size": 60.0}, "LDA against r²SCAN+rVV10": {"on_each_member's_sign": {"agree": 3, "disagree": 0}, "on_each_pair's_order": {"agree": 2, "disagree": 0, "too_close_to_tell": 1}, "mean_difference": 3.4, "mean_absolute_difference_as_percent_of_the_mean_size": 6.4, "mean_absolute_difference_in_changes_between_members_as_percent_of_their_mean_size": 40.0}}}, {"quantity": "the polarisation that reverses across the cation planes, in μC/cm²", "methods_and_checks": ["DFT, from structures that the learned potential PET-MAD proposed. Each semilocal functional has its own relaxations, and any other method is a single point on those of r²SCAN+rVV10. The nearest checks against measurements follow, for r²SCAN+rVV10. The polarisation by the tetragonal route, against spontaneous ones inferred from Y-doped HfO2 films: 12% off on 3 values (mark 20%). This met our marks. That polarisation, against √3 times the remanent one of (111) HfO2 films with Ce, Y or Zr: 2.1 times as large on 5 values (mark 20%); the changes are 46% off; 2 of 2 go the right way. This missed our marks. A remanent value counts only the part of a film that is polar and switches."], "members": [{"member": "Hf0.5Zr0.5O2", "r²SCAN+rVV10": 69.0, "r²SCAN": 71.2, "PBEsol": 68.8, "LDA": 68.2}, {"member": "HfO2", "r²SCAN+rVV10": 69.5, "r²SCAN": 71.5, "PBEsol": 69.3, "LDA": 68.7}, {"member": "ZrO2", "r²SCAN+rVV10": 68.7, "r²SCAN": 71.3, "PBEsol": 68.5, "LDA": 67.8}], "agreement": {"margin": 0.3, "all methods": {"on_each_member's_sign": {"agree": 3, "disagree": 0}, "on_each_pair's_order": {"agree": 0, "disagree": 0, "too_close_to_tell": 3}}, "r²SCAN against r²SCAN+rVV10": {"on_each_member's_sign": {"agree": 3, "disagree": 0}, "on_each_pair's_order": {"agree": 0, "disagree": 0, "too_close_to_tell": 3}, "mean_difference": 2.27, "mean_absolute_difference_as_percent_of_the_mean_size": 3.3, "mean_absolute_difference_in_changes_between_members_as_percent_of_their_mean_size": 75.0}, "PBEsol against r²SCAN+rVV10": {"on_each_member's_sign": {"agree": 3, "disagree": 0}, "on_each_pair's_order": {"agree": 2, "disagree": 0, "too_close_to_tell": 1}, "mean_difference": -0.2, "mean_absolute_difference_as_percent_of_the_mean_size": 0.3, "mean_absolute_difference_in_changes_between_members_as_percent_of_their_mean_size": 0.0}, "LDA against r²SCAN+rVV10": {"on_each_member's_sign": {"agree": 3, "disagree": 0}, "on_each_pair's_order": {"agree": 2, "disagree": 0, "too_close_to_tell": 1}, "mean_difference": -0.833, "mean_absolute_difference_as_percent_of_the_mean_size": 1.2, "mean_absolute_difference_in_changes_between_members_as_percent_of_their_mean_size": 12.5}}}]}